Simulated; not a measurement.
{"formula": "C28H28N4O2S2", "space_group": "P-1", "property": "band gap", "method": {"name": "HSE06, without phonons or spin–orbit coupling, but for the values that name the coupling", "program": "dft", "known_error": ""}, "notes": ["Coordinates of k are in the reciprocal axes of the conventional cell."], "values": {"band_gap_eV": 3.09, "gap_type": "direct", "valence_top_at": "zone-boundary point k = (0.5, 0, 0.5)", "conduction_bottom_at": "zone-boundary point k = (0.5, 0, 0.5)", "least_direct_gap_eV": 3.09, "band_gap_with_spin_orbit_eV": 3.09}, "structure": {"cell": {"a": 7.727, "b": 9.159, "c": 9.52, "alpha": 73.49, "beta": 81.93, "gamma": 71.66}, "sites": [["C", "2i", 0.0431, 0.2791, 0.2593], ["C", "2i", 0.0728, 0.4366, 0.9977], ["C", "2i", 0.106, 0.1392, 0.3651], ["C", "2i", 0.1287, 0.2962, 0.1179], ["C", "2i", 0.1778, 0.6005, 0.3668], ["C", "2i", 0.2171, 0.9804, 0.8382], ["C", "2i", 0.2196, 0.8595, 0.966], ["C", "2i", 0.2753, 0.1683, 0.0937], ["C", "2i", 0.3008, 0.9449, 0.7085], ["C", "2i", 0.3055, 0.7026, 0.9617], ["C", "2i", 0.3277, 0.0322, 0.2067], ["C", "2i", 0.3873, 0.6651, 0.832], ["C", "2i", 0.3864, 0.787, 0.7044], ["C", "2i", 0.4018, 0.3569, 0.467], ["H", "2i", 0.041, 0.1239, 0.4751], ["H", "2i", 0.071, 0.6271, 0.7123], ["H", "2i", 0.0883, 0.5767, 0.4641], ["H", "2i", 0.1011, 0.6422, 0.2684], ["H", "2i", 0.1578, 0.4348, 0.8967], ["H", "2i", 0.154, 0.1039, 0.8394], ["H", "2i", 0.1561, 0.8879, 0.0675], ["H", "2i", 0.2445, 0.6871, 0.3735], ["H", "2i", 0.3042, 0.0397, 0.6103], ["H", "2i", 0.3058, 0.6069, 0.0597], ["H", "2i", 0.3478, 0.1755, -0.013], ["H", "2i", 0.3932, 0.8476, 0.4784], ["H", "2i", 0.4403, 0.9309, 0.1907], ["H", "2i", 0.4477, 0.5426, 0.8289], ["O", "2i", 0.3144, 0.4572, 0.3508], ["N", "2i", 0.2462, 0.0161, 0.3413], ["N", "2i", 0.4594, 0.7618, 0.5663], ["S", "2i", 0.3439, 0.3681, 0.6409]], "relaxed_in": "r²SCAN+rVV10", "starting_structure": "a measured one from the Crystallography Open Database"}, "ground_state": {"method": "r²SCAN+rVV10", "program": "dft", "energy_above_hull_meV_per_atom": 204, "band_gap_eV": 2.37, "magnetic_order": "none"}, "notes_on_the_results": {"notes": ["The conduction bands are as low at a point near k = (0.52, 0.2, −0.23), to within 0.01 eV.", "Spin–orbit coupling doesn't change the gap in r²SCAN on this structure, and so is taken not to change HSE06's."]}, "run_times": {"this_property": ["HSE06 single point with band energies (64 atoms, 18 k-points, bands at 7 k-points): 33 s on 32 vCPUs (AMD EPYC).", "r²SCAN single point, 2 runs (64 atoms): 8 s (18 k-points) and 15 s (72 k-points) on 16 vCPUs.", "r²SCAN single point with band energies, 3 runs (64 atoms, 18 k-points): from 11 s (bands at 52 k-points) to 25 s (bands at 94 k-points) on 16 vCPUs (AMD EPYC), summing to 47 s.", "r²SCAN+SOC single point with band energies (64 atoms, 18 k-points, with a search for the band edges over many further k-points): 23 s on 16 vCPUs (AMD EPYC).", "Together these used 42 vCPU-minutes.", "Of these, the runs added for a study of the band edges with spin–orbit coupling (methods run: r²SCAN, r²SCAN+SOC) used 25 vCPU-minutes.", "A calculation may also rest on runs that weren't added for it."]}}